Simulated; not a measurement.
{"formula": "LiBF4·H2O", "space_group": "Pnna", "property": "phonon spectrum", "method": {"name": "harmonic phonons by finite displacements in r²SCAN", "program": "Our DFT code for the forces and phonopy 4.13 for the interpolation, with our own scripts for the force constants and sums", "known_error": "In our tests of r²SCAN, 11 of 136 crystals with a measured structure had an imaginary mode, and in 7 crystals whose lowest mode was at 20i to 73i cm⁻¹, VASP's lay within 9 cm⁻¹ of it."}, "notes": ["The force constants are from frozen waves at 8 distinct wavevectors, on a superlattice that is at least 10 Å across.", "The LO–TO splitting is from Born charges and ε∞ found by perturbation theory in our DFT code with r²SCAN.", "The optical frequencies at Γ are without the shift of the longitudinal modes.", "The zone's boundary is listed only where a wave doubles the cell.", "The dispersion's lines are in the reciprocal axes of the conventional cell, and run from Γ up to the wave that doubles the primitive cell. A point with * is interpolated, which is least sure for the lowest branches, and can make a real mode imaginary. At ζ = 0 the longitudinal modes have their shift for that direction. A mode with * that lies below the lowest calculated one may be the interpolation's own error. Only the lowest and the highest modes are listed, and … stands for the rest.", "A negative frequency is an imaginary one.", "Wavevectors q are in the reciprocal axes of the conventional cell.", "The remaining notes are on the crystal's structure and ground state.", "The gap in r²SCAN is typically 20 to 30% too narrow, by our tests."], "caution": "Some of these results are doubtful; see the notes after them.", "structure": {"cell": {"a": 10.081, "b": 13.215, "c": 5.045}, "sites": [["Li", "4c", 0.25, 0, 0.0344], ["Li", "4d", 0.1315, 0.25, 0.25], ["H", "8e", 0.0314, 0.0999, 0.0305], ["H", "8e", 0.1234, 0.1465, 0.8222], ["B", "8e", 0.1284, 0.6252, 0.982], ["O", "8e", 0.1213, 0.1239, 0.0046], ["F", "8e", 0.0144, 0.6854, 0.9909], ["F", "8e", 0.127, 0.5573, 0.1945], ["F", "8e", 0.1302, 0.5713, 0.7416], ["F", "8e", 0.2419, 0.6862, 0.9959]], "relaxed_in": "r²SCAN", "starting_structure": "a calculated one from the Materials Project"}, "values": {"has_imaginary_modes": true, "most_imaginary_frequency_cm-1": -22, "most_imaginary_at": "Γ", "highest_frequency_cm-1": 3773, "optical_frequencies_at_gamma_cm-1": [-22, -14, 37, 43, 44, 45, 47, 52, 53, 54, 63, 64, 69, 70, 71, 74, 74, 82, 85, 85, 87, 90, 94, 94, 94, 95, 97, 101, 101, 106, 106, 107, 109, 114, 120, 120, 121, 124, 125, 133, 134, 136, 137, 146, 155, 159, 160, 161, 163, 167, 170, 175, 175, 176, 177, 181, 184, 188, 189, 192, 192, 209, 214, 224, 225, 226, 228, 238, 244, 245, 253, 254, 261, 265, 266, 270, 273, 276, 284, 286, 293, 301, 305, 316, 327, 338, 342, 343, 344, 345, 346, 347, 347, 349, 349, 360, 362, 364, 365, 366, 368, 371, 374, 380, 392, 394, 399, 400, 405, 406, 408, 420, 426, 428, 428, 434, 483, 515, 516, 517, 521, 521, 522, 522, 524, 525, 525, 526, 526, 527, 528, 529, 530, 533, 535, 535, 536, 536, 538, 539, 540, 625, 630, 643, 657, 658, 659, 663, 670, 682, 684, 719, 720, 725, 727, 728, 728, 781, 782, 783, 784, 785, 785, 786, 786, 1024, 1026, 1031, 1034, 1038, 1042, 1042, 1044, 1047, 1049, 1056, 1058, 1063, 1073, 1074, 1084, 1086, 1090, 1096, 1123, 1132, 1135, 1164, 1164, 1609, 1612, 1619, 1621, 1623, 1624, 1631, 1634, 3691, 3693, 3693, 3694, 3696, 3698, 3703, 3704, 3760, 3762, 3762, 3762, 3762, 3763, 3764, 3765], "highest_longitudinal_frequency_at_gamma_cm-1": 3773, "frequencies_at_zone_boundary_cm-1": {"q = (0, 1/2, 0)": [-16, -16, 32, 32, 34, 34, 41, 41, 45, 45, 52, 52, 60, 60, 65, 65, 67, 67, 77, 77, 80, 80, 80, 80, 87, 87, 92, 92, 96, 96, 104, 104, 107, 107, 110, 110, 116, 116, 122, 122, 127, 127, 131, 131, 134, 134, 155, 155, 157, 157, 164, 164, 168, 168, 175, 175, 178, 178, 181, 181, 192, 192, 196, 196, 214, 214, 220, 220, 234, 234, 236, 236, 255, 255, 257, 257, 261, 261, 267, 267, 291, 291, 292, 292, 306, 306, 310, 310, 342, 342, 345, 345, 346, 346, 349, 349, 356, 356, 362, 362, 363, 363, 370, 370, 372, 372, 382, 382, 404, 404, 408, 408, 408, 408, 417, 417, 441, 441, 460, 460, 516, 516, 518, 518, 522, 522, 523, 523, 524, 524, 527, 527, 528, 528, 528, 528, 533, 533, 536, 536, 537, 537, 540, 540, 629, 629, 653, 653, 660, 660, 679, 679, 702, 702, 719, 719, 729, 729, 730, 730, 782, 782, 784, 784, 785, 785, 786, 786, 1025, 1025, 1033, 1033, 1041, 1041, 1045, 1045, 1046, 1046, 1064, 1064, 1074, 1074, 1074, 1074, 1100, 1100, 1126, 1126, 1141, 1141, 1164, 1164, 1613, 1613, 1615, 1615, 1629, 1629, 1631, 1631, 3692, 3692, 3694, 3694, 3698, 3698, 3704, 3704, 3762, 3762, 3762, 3762, 3763, 3763, 3764, 3764], "q = (0, 0, 1/2)": [10, 10, 27, 27, 74, 74, 74, 74, 77, 77, 80, 80, 82, 82, 85, 85, 96, 96, 97, 97, 103, 103, 104, 104, 108, 108, 111, 111, 116, 116, 117, 117, 118, 118, 119, 119, 125, 125, 126, 126, 130, 130, 132, 132, 134, 134, 149, 149, 157, 157, 163, 163, 165, 165, 169, 169, 174, 174, 176, 176, 182, 182, 187, 187, 204, 204, 223, 223, 231, 231, 237, 237, 255, 255, 260, 260, 274, 274, 278, 278, 282, 282, 283, 283, 301, 301, 313, 313, 336, 336, 340, 340, 343, 343, 344, 344, 347, 347, 356, 356, 356, 356, 365, 365, 369, 369, 380, 380, 398, 398, 400, 400, 401, 401, 411, 411, 433, 433, 458, 458, 512, 512, 515, 515, 515, 515, 522, 522, 523, 523, 527, 527, 527, 527, 530, 530, 535, 535, 536, 536, 540, 540, 541, 541, 621, 621, 632, 632, 649, 649, 669, 669, 702, 702, 709, 709, 726, 726, 733, 733, 779, 779, 780, 780, 782, 782, 784, 784, 1035, 1035, 1041, 1041, 1050, 1050, 1051, 1051, 1056, 1056, 1074, 1074, 1080, 1080, 1095, 1095, 1096, 1096, 1099, 1099, 1102, 1102, 1154, 1154, 1618, 1618, 1624, 1624, 1639, 1639, 1645, 1645, 3693, 3693, 3693, 3693, 3698, 3698, 3702, 3702, 3761, 3761, 3764, 3764, 3766, 3766, 3766, 3766], "q = (0, 1/2, 1/2)": [18, 18, 25, 25, 74, 74, 77, 77, 77, 77, 77, 77, 83, 83, 85, 85, 95, 95, 97, 97, 102, 102, 104, 104, 107, 107, 112, 112, 117, 117, 118, 118, 119, 119, 120, 120, 123, 123, 126, 126, 126, 126, 133, 133, 138, 138, 147, 147, 158, 158, 162, 162, 168, 168, 169, 169, 175, 175, 176, 176, 179, 179, 186, 186, 212, 212, 215, 215, 236, 236, 236, 236, 259, 259, 260, 260, 261, 261, 276, 276, 292, 292, 295, 295, 295, 295, 306, 306, 339, 339, 339, 339, 343, 343, 345, 345, 349, 349, 350, 350, 357, 357, 365, 365, 370, 370, 376, 376, 389, 389, 400, 400, 413, 413, 416, 416, 432, 432, 452, 452, 512, 512, 514, 514, 516, 516, 522, 522, 523, 523, 527, 527, 527, 527, 530, 530, 534, 534, 536, 536, 539, 539, 542, 542, 627, 627, 631, 631, 639, 639, 681, 681, 701, 701, 703, 703, 725, 725, 736, 736, 779, 779, 780, 780, 782, 782, 784, 784, 1036, 1036, 1041, 1041, 1049, 1049, 1052, 1052, 1057, 1057, 1069, 1069, 1082, 1082, 1087, 1087, 1097, 1097, 1103, 1103, 1105, 1105, 1154, 1154, 1616, 1616, 1630, 1630, 1633, 1633, 1647, 1647, 3692, 3692, 3696, 3696, 3697, 3697, 3702, 3702, 3761, 3761, 3764, 3764, 3765, 3765, 3766, 3766], "q = (1/2, 0, 0)": [31, 31, 38, 38, 44, 44, 47, 47, 55, 55, 62, 62, 66, 66, 75, 75, 77, 77, 82, 82, 84, 84, 86, 86, 90, 90, 93, 93, 94, 94, 97, 97, 100, 100, 108, 108, 111, 111, 111, 111, 124, 124, 124, 124, 133, 133, 141, 141, 161, 161, 165, 165, 171, 171, 176, 176, 178, 178, 186, 186, 190, 190, 194, 194, 212, 212, 224, 224, 230, 230, 240, 240, 252, 252, 253, 253, 270, 270, 273, 273, 280, 280, 290, 290, 305, 305, 322, 322, 340, 340, 343, 343, 346, 346, 347, 347, 348, 348, 362, 362, 365, 365, 369, 369, 373, 373, 385, 385, 396, 396, 405, 405, 413, 413, 413, 413, 434, 434, 498, 498, 516, 516, 519, 519, 522, 522, 522, 522, 525, 525, 527, 527, 528, 528, 533, 533, 534, 534, 535, 535, 538, 538, 538, 538, 634, 634, 642, 642, 661, 661, 662, 662, 683, 683, 724, 724, 726, 726, 728, 728, 783, 783, 784, 784, 784, 784, 786, 786, 1025, 1025, 1029, 1029, 1038, 1038, 1050, 1050, 1053, 1053, 1062, 1062, 1072, 1072, 1075, 1075, 1107, 1107, 1108, 1108, 1151, 1151, 1165, 1165, 1611, 1611, 1621, 1621, 1623, 1623, 1637, 1637, 3692, 3692, 3694, 3694, 3702, 3702, 3703, 3703, 3761, 3761, 3763, 3763, 3763, 3763, 3767, 3767], "q = (1/2, 1/2, 0)": [39, 39, 39, 39, 48, 48, 48, 48, 54, 54, 54, 54, 66, 66, 66, 66, 80, 80, 80, 80, 89, 89, 89, 89, 92, 92, 92, 92, 96, 96, 96, 96, 101, 101, 101, 101, 114, 114, 114, 114, 123, 123, 123, 123, 135, 135, 135, 135, 164, 164, 164, 164, 173, 173, 173, 173, 182, 182, 182, 182, 191, 191, 191, 191, 219, 219, 219, 219, 236, 236, 236, 236, 255, 255, 255, 255, 264, 264, 264, 264, 293, 293, 293, 293, 309, 309, 309, 309, 344, 344, 344, 344, 347, 347, 347, 347, 357, 357, 357, 357, 366, 366, 366, 366, 373, 373, 373, 373, 403, 403, 403, 403, 414, 414, 414, 414, 462, 462, 462, 462, 517, 517, 517, 517, 522, 522, 522, 522, 525, 525, 525, 525, 528, 528, 528, 528, 535, 535, 535, 535, 539, 539, 539, 539, 640, 640, 640, 640, 666, 666, 666, 666, 704, 704, 704, 704, 727, 727, 727, 727, 783, 783, 783, 783, 785, 785, 785, 785, 1027, 1027, 1027, 1027, 1046, 1046, 1046, 1046, 1058, 1058, 1058, 1058, 1069, 1069, 1069, 1069, 1108, 1108, 1108, 1108, 1158, 1158, 1158, 1158, 1614, 1614, 1614, 1614, 1631, 1631, 1631, 1631, 3693, 3693, 3693, 3693, 3702, 3702, 3702, 3702, 3762, 3762, 3762, 3762, 3765, 3765, 3765, 3765], "q = (1/2, 0, 1/2)": [54, 54, 66, 66, 67, 67, 74, 74, 77, 77, 80, 80, 87, 87, 89, 89, 92, 92, 96, 96, 100, 100, 100, 100, 103, 103, 106, 106, 111, 111, 115, 115, 117, 117, 118, 118, 122, 122, 128, 128, 136, 136, 136, 136, 143, 143, 144, 144, 154, 154, 159, 159, 162, 162, 167, 167, 171, 171, 177, 177, 185, 185, 187, 187, 203, 203, 223, 223, 232, 232, 237, 237, 253, 253, 266, 266, 266, 266, 274, 274, 283, 283, 290, 290, 296, 296, 318, 318, 337, 337, 338, 338, 343, 343, 344, 344, 348, 348, 354, 354, 361, 361, 362, 362, 368, 368, 377, 377, 393, 393, 401, 401, 403, 403, 414, 414, 432, 432, 457, 457, 512, 512, 513, 513, 518, 518, 521, 521, 526, 526, 526, 526, 528, 528, 528, 528, 535, 535, 535, 535, 539, 539, 540, 540, 622, 622, 634, 634, 649, 649, 662, 662, 703, 703, 709, 709, 730, 730, 730, 730, 780, 780, 781, 781, 781, 781, 782, 782, 1031, 1031, 1036, 1036, 1058, 1058, 1059, 1059, 1073, 1073, 1075, 1075, 1076, 1076, 1082, 1082, 1093, 1093, 1096, 1096, 1126, 1126, 1132, 1132, 1620, 1620, 1623, 1623, 1640, 1640, 1645, 1645, 3693, 3693, 3693, 3693, 3700, 3700, 3700, 3700, 3763, 3763, 3763, 3763, 3764, 3764, 3765, 3765], "q = (1/2, 1/2, 1/2)": [56, 56, 62, 62, 72, 72, 75, 75, 77, 77, 80, 80, 85, 85, 90, 90, 92, 92, 95, 95, 96, 96, 102, 102, 106, 106, 106, 106, 111, 111, 112, 112, 115, 115, 117, 117, 127, 127, 128, 128, 133, 133, 138, 138, 143, 143, 145, 145, 155, 155, 157, 157, 164, 164, 166, 166, 174, 174, 175, 175, 183, 183, 184, 184, 213, 213, 213, 213, 235, 235, 237, 237, 257, 257, 258, 258, 266, 266, 275, 275, 284, 284, 293, 293, 305, 305, 308, 308, 338, 338, 339, 339, 344, 344, 346, 346, 348, 348, 350, 350, 357, 357, 364, 364, 368, 368, 379, 379, 385, 385, 400, 400, 415, 415, 419, 419, 435, 435, 447, 447, 512, 512, 513, 513, 519, 519, 520, 520, 526, 526, 526, 526, 528, 528, 528, 528, 534, 534, 536, 536, 540, 540, 540, 540, 625, 625, 634, 634, 641, 641, 673, 673, 701, 701, 704, 704, 727, 727, 735, 735, 780, 780, 781, 781, 782, 782, 782, 782, 1032, 1032, 1039, 1039, 1047, 1047, 1066, 1066, 1071, 1071, 1073, 1073, 1082, 1082, 1086, 1086, 1087, 1087, 1093, 1093, 1128, 1128, 1132, 1132, 1617, 1617, 1628, 1628, 1635, 1635, 1647, 1647, 3692, 3692, 3696, 3696, 3698, 3698, 3702, 3702, 3763, 3763, 3763, 3763, 3764, 3764, 3766, 3766]}, "dispersion_cm-1": {"(ζ, 0, 0)": {"ζ = 0": [-22, -14, 0, 0, 0, 37, 43, 44, 45, 48, 52, 53, 54, 63, 69, 69, 70, "…", 3763, 3763, 3763, 3764, 3765, 3769], "ζ = 1/4*": [19, 21, 27, 28, 38, 44, 44, 47, 48, 53, 54, 56, 60, 65, 67, "…", 3763, 3763, 3764, 3766, 3768], "ζ = 1/2": [31, 31, 38, 38, 44, 44, 47, 47, 55, 55, 62, 62, 66, 66, 75, 75, 77, 77, 82, 82, 84, 84, 86, 86, 90, 90, 93, 93, 94, 94, "…", 3702, 3702, 3703, 3703, 3761, 3761, 3763, 3763, 3763, 3763, 3767, 3767]}, "(0, ζ, 0)": {"ζ = 0": [-22, -14, 0, 0, 0, 37, 44, 44, 45, 47, 52, 53, 54, 63, 64, 69, 70, "…", 3762, 3763, 3763, 3763, 3764, 3765], "ζ = 1/4*": [-20, -14, 17, 18, 30, 38, 42, 43, 44, 47, 47, 53, 54, 64, 65, "…", 3762, 3763, 3763, 3764, 3765], "ζ = 1/2": [-16, -16, 32, 32, 34, 34, 41, 41, 45, 45, 52, 52, 60, 60, 65, 65, 67, 67, 77, 77, 80, 80, 80, 80, 87, 87, 92, 92, 96, 96, "…", 3704, 3704, 3762, 3762, 3762, 3762, 3763, 3763, 3764, 3764]}, "(0, 0, ζ)": {"ζ = 0": [-22, -14, 0, 0, 0, 37, 43, 44, 45, 47, 52, 53, 54, 63, 64, 69, 71, "…", 3763, 3763, 3763, 3764, 3765, 3773], "ζ = 1/4*": [-23, 13, 39, 42, 47, 53, 62, 67, 70, 71, 74, 76, 79, 80, 80, "…", 3763, 3764, 3765, 3766, 3770], "ζ = 7/24*": [-24, 14, 39, 41, 54, 57, 64, 70, 74, 74, 76, 76, 77, 81, 82, 84, "…", 3763, 3765, 3765, 3766, 3769], "ζ = 1/2": [10, 10, 27, 27, 74, 74, 75, 75, 77, 77, 80, 80, 82, 82, 85, 85, 96, 96, 97, 97, 103, 103, 104, 104, 108, 108, 111, 111, 116, 116, "…", 3702, 3702, 3761, 3761, 3764, 3764, 3766, 3766, 3766, 3766]}}, "density_of_states": {"bin_width_cm-1": 200, "percent_of_modes": [29, 21, 16, 11, 0, 11, 0, 0, 4, 0, 0, 0, 0, 0, 0, 0, 0, 0, 7], "percent_imaginary": 0.1}, "mean_frequency_cm-1": null, "zero_point_energy_meV_per_atom": null, "vibrational_entropy_J_per_K_mol_atoms": null, "isochoric_heat_capacity_J_per_K_mol_atoms": null}, "ground_state": {"method": "r²SCAN", "program": "our DFT code", "energy_above_hull_meV_per_atom": 0, "magnetic_order": "none"}, "notes_on_the_results": {"notes": ["There are imaginary modes at 2 of the 8 wavevectors that were calculated. The lowest calculated mode is 22i cm⁻¹ at Γ. It has 91% of its kinetic energy on F. F moves furthest. So the crystal would probably distort at 0 K, unless zero-point motion prevents it. Heat can make such a structure stable, which harmonic phonons can't show.", "The sums over the modes don't count as values, since they need every mode to be real. With every imaginary mode, which is 0.1% of all, taken as a real one of the same size, the sums over the zone give a mean frequency of 714 cm⁻¹, a zero-point energy of 132.7 meV per atom, and at 298 K an entropy of 18.2 and a heat capacity of 15.6 J/(K·mol of atoms). The lowest gap in the spectrum runs from 328 to 336 cm⁻¹."]}, "run_times": {"this_property": ["Our DFT code, r²SCAN single point, 252 runs: from 13 s (72 atoms, 32 k-points) to 2.2 min (144 atoms, 16 k-points) on 16 vCPUs, summing to 3.8 h.", "Our DFT code, r²SCAN DFPT permittivity and Born charges with their ground state (72 atoms, 16 k-points, further k-points of its own for the field's response): 40 s on 16 vCPUs (AMD EPYC).", "phonopy, phonon spectrum and thermal properties from given force constants (72 atoms): 24 s on 4 vCPUs (AMD EPYC).", "phonopy, phonon density of states from given force constants (72 atoms): 5 s on 4 vCPUs (AMD EPYC).", "phonopy, phonon dispersion from given force constants (72 atoms): 4 s on 4 vCPUs (AMD EPYC).", "Together these used 61 vCPU-hours."]}}